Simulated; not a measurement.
{"formula": "C3H6IN3S2", "space_group": "C2/c", "property": "electric field gradients and quadrupole couplings", "method": {"name": "r²SCAN+rVV10", "program": "dft", "known_error": "In our tests on 74 crystals, 83 quadrupole couplings of various elements lay typically 10% from the measured ones, and within 25% four times in five, though small ones can be far off."}, "notes": ["The gradients are for atoms at rest. Vzz is the tensor's principal value of largest size. A coupling is the size of eQVzz/h, for the isotope's tabulated quadrupole moment Q (Stone, IAEA, INDC(NDS)-0833, 2021). A site's number counts its element's sites in the structure's order.", "Spin–orbit coupling is left out, which can move the gradients at and beside I. In our tests it moved some heavy elements' by next to nothing, and Bi's in Bi₂Se₃ by over half.", "Our tests had no ²H, and no ¹⁴N in a molecule. Where water or a CH₃, NH₃ or NH₄ group turns, a measured coupling is an average, and can be far smaller.", "The remaining notes are on the crystal's structure and ground state.", "In a crystal of molecules, the gap in r²SCAN+rVV10 was typically 35 to 45% narrower than by G₀W₀ in our tests.", "With spin–orbit coupling a gap in r²SCAN+rVV10 is usually too narrow, so it needn't be nearer the real one than the gap without."], "caution": "Some of these results are doubtful; see the notes after them.", "structure": {"cell": {"a": 10.979, "b": 18.893, "c": 8.125, "beta": 109.31}, "sites": [["C", "8f", 0.1733, 0.0936, 0.3504], ["C", "8f", 0.1864, 0.2205, 0.2078], ["C", "8f", 0.2014, 0.4005, 0.835], ["H", "8f", 0.0853, 0.0676, 0.5282], ["H", "8f", 0.0909, 0.4165, 0.9919], ["H", "8f", 0.1026, 0.2096, 0.0931], ["H", "8f", 0.1295, -0.0032, 0.4183], ["H", "8f", 0.1298, 0.4922, 0.8945], ["H", "8f", 0.1964, 0.2775, 0.2298], ["N", "8f", 0.1247, 0.0496, 0.4385], ["N", "8f", 0.1379, 0.4389, 0.916], ["N", "8f", 0.2242, 0.0655, 0.2384], ["S", "8f", 0.1647, 0.1833, 0.3999], ["S", "8f", 0.1691, 0.3098, 0.8278], ["I", "4e", 0, 0.3893, 0.25], ["I", "4e", 0, 0.8708, 0.25]], "relaxed_in": "r²SCAN+rVV10", "starting_structure": "a measured one from the Crystallography Open Database"}, "values": {"sites": {"C1": {"Vzz_1e21_V_per_m2": 2.78, "asymmetry": 0.35}, "C2": {"Vzz_1e21_V_per_m2": -3.06, "asymmetry": 0.98}, "C3": {"Vzz_1e21_V_per_m2": 2.78, "asymmetry": 0.29}, "H1": {"Vzz_1e21_V_per_m2": 3.15, "asymmetry": 0.19, "isotope": "2H", "quadrupole_coupling_size_MHz": 0.218, "highest_NQR_line_MHz": 0.174}, "H2": {"Vzz_1e21_V_per_m2": 3.24, "asymmetry": 0.18, "isotope": "2H", "quadrupole_coupling_size_MHz": 0.224, "highest_NQR_line_MHz": 0.177}, "H3": {"Vzz_1e21_V_per_m2": 2.62, "asymmetry": 0.04, "isotope": "2H", "quadrupole_coupling_size_MHz": 0.181, "highest_NQR_line_MHz": 0.137}, "H4": {"Vzz_1e21_V_per_m2": 3.39, "asymmetry": 0.15, "isotope": "2H", "quadrupole_coupling_size_MHz": 0.234, "highest_NQR_line_MHz": 0.184}, "H5": {"Vzz_1e21_V_per_m2": 3.23, "asymmetry": 0.16, "isotope": "2H", "quadrupole_coupling_size_MHz": 0.223, "highest_NQR_line_MHz": 0.176}, "H6": {"Vzz_1e21_V_per_m2": 2.66, "asymmetry": 0.04, "isotope": "2H", "quadrupole_coupling_size_MHz": 0.184, "highest_NQR_line_MHz": 0.14}, "N1": {"Vzz_1e21_V_per_m2": -5.95, "asymmetry": 0.4, "isotope": "14N", "quadrupole_coupling_size_MHz": 2.94, "highest_NQR_line_MHz": 2.5}, "N2": {"Vzz_1e21_V_per_m2": -5.97, "asymmetry": 0.4, "isotope": "14N", "quadrupole_coupling_size_MHz": 2.95, "highest_NQR_line_MHz": 2.51}, "N3": {"Vzz_1e21_V_per_m2": -5.99, "asymmetry": 0.99, "isotope": "14N", "quadrupole_coupling_size_MHz": 2.96, "highest_NQR_line_MHz": 2.95}, "S1": {"Vzz_1e21_V_per_m2": -22.6, "asymmetry": 0.68, "isotope": "33S", "quadrupole_coupling_size_MHz": 37.9, "highest_NQR_line_MHz": 20.4}, "S2": {"Vzz_1e21_V_per_m2": -22.1, "asymmetry": 0.69, "isotope": "33S", "quadrupole_coupling_size_MHz": 37.0, "highest_NQR_line_MHz": 19.9}, "I1": {"Vzz_1e21_V_per_m2": 6.42, "asymmetry": 0.66, "Vzz_axis": "at 12° to the line to its nearest atom, an H", "isotope": "127I", "quadrupole_coupling_size_MHz": 107, "highest_NQR_line_MHz": 29.9}, "I2": {"Vzz_1e21_V_per_m2": -4.01, "asymmetry": 0.91, "Vzz_axis": "at 83° to the line to its nearest atom, an H", "isotope": "127I", "quadrupole_coupling_size_MHz": 66.7, "highest_NQR_line_MHz": 17.9}}}, "ground_state": {"method": "r²SCAN+rVV10", "program": "dft", "energy_above_hull_meV_per_atom": 139, "magnetic_order": "none"}, "notes_on_the_results": {"notes": ["By Löwdin's projections, I1's p orbital along the axis of Vzz holds 1.87 electrons, and the two across it 1.91 each on average; I2's p orbital along the axis of Vzz holds 1.93 electrons, and the two across it 1.87 each on average. These counts move charge from anions to cations, so they compare only between sites with like neighbours, and to about 0.03 electron. In our tests an imbalance of under 0.2 electron followed the gradient poorly.", "Where the asymmetry is near 1, Vzz's sign and axis say little."]}, "run_times": {"this_property": ["r²SCAN+rVV10 single point with electric field gradients (60 atoms, 48 k-points): 49 s on 16 vCPUs (Intel Xeon).", "r²SCAN+rVV10 single point (60 atoms, 48 k-points): 35 s on 16 vCPUs (AMD EPYC).", "Together these used 22 vCPU-minutes."]}}